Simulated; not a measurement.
{"formula": "Ba2CuPtO6", "space_group": "P-3m1", "property": "relaxed structure and formation energy", "method": {"name": "r²SCAN", "program": "our DFT code", "known_error": "On oxides and halides in our tests, it missed measured formation enthalpies by 0.07 eV per atom and volumes by 1% on average. Its competing phases and elements may have used any of our builds. Put on one zero, their energies agreed within 0.13 meV per atom in nine of ten, but about one magnetic run in fifty ended in another state."}, "notes": ["A learned potential took the relaxation's first steps, and DFT finished it. No distortion of lower symmetry was looked for, except any that an order of spins or orbitals brings, so the crystal may be unstable against one.", "The values with spin–orbit coupling rest on a further run, with no atom moved and the spins started along c. All the others leave it out. In our tests on six compounds, our DFT code and VASP differed by 0.01 eV per atom on average in the coupling's effect on the formation energy.", "The hull is built from a list of measured and predicted phases of these elements, in the same method. Most of those were relaxed by a learned potential and then loosely by DFT, which in a few left the potential's cell as it was.", "In our tests the cohesive energies of 22 transition metals missed by 0.4 eV per atom on average, and a compound carries its elements' errors in proportion.", "The states at the Fermi level are averaged over about 0.1 eV.", "The formation energy is relative to bcc Ba, fcc Cu, fcc Pt and O₂ molecules.", "Our list of phases has no other structure of this formula, so none was compared.", "Without a U, r²SCAN can turn an insulating oxide or halide with moments into a metal.", "r²SCAN can give a metal moments that are too large, or that the real one lacks, and can choose the wrong order."], "caution": "Some of these results are doubtful; see the notes after them.", "values": {"formation_energy_eV_per_atom": -1.63, "energy_above_hull_meV_per_atom": 58, "cohesive_energy_eV_per_atom": 4.7, "band_gap_eV": 0.0, "states_at_fermi_level_per_eV_per_atom": 0.31, "unenhanced_sommerfeld_coefficient_mJ_per_K2_per_mol_of_atoms": 0.73, "density_g_per_cm3": 7.27, "volume_Å3_per_atom": 14.37, "magnetic_order": "antiferromagnetic", "kind_of_order_is_decided_in_this_method": false, "net_moment_μB_per_formula_unit": 0.0, "formation_energy_with_spin_orbit_eV_per_atom": -1.642, "band_gap_with_spin_orbit_eV": 0.0, "states_at_fermi_level_with_spin_orbit_per_eV_per_atom": 0.42, "dimensions_of_bonding": 3, "is_polar": false, "nearest_neighbours_Å": {"Cu–O": 1.97, "Pt–O": 2.0, "Ba–O": 2.85}, "neighbours": {"Ba": "12 O (6 at 2.85, 3 at 3.03 and 3 at 3.20 Å) [BaO₁₂ anticuboctahedron]", "Cu": "6 O at 1.97 Å [CuO₆ octahedron, angles 84 to 96°]", "Pt": "6 O at 2.00 Å [PtO₆ octahedron, angles 82 to 98°]", "O": "1 Cu at 1.97 Å, 1 Pt at 2.00 Å (Cu–O–Pt 80°) and 4 Ba (2 at 2.85, 1 at 3.03 and 1 at 3.20 Å)"}, "shortest_distances_of_other_pairs_Å": {"Cu–Pt": 2.56, "Ba–Cu": 3.5, "Ba–Pt": 3.56}, "lowest_mixture_of_other_formulas": [{"formula": "BaPtO3", "space_group": "P6_3cm", "share_of_atoms": 0.5, "formation_energy_eV_per_atom": -1.738, "structure_is_by_analogy": true}, {"formula": "BaCu2O4", "space_group": "Cmmm", "share_of_atoms": 0.35, "formation_energy_eV_per_atom": -1.446, "structure_is_from": "our own calculations"}, {"formula": "BaO2", "space_group": "I4/mmm", "share_of_atoms": 0.15, "formation_energy_eV_per_atom": -2.087, "structure_is_from": "the Materials Project"}], "energy_above_that_mixture_meV_per_atom": 58}, "structure": {"cell": {"a": 5.699, "c": 5.111}, "sites": [["Ba", "2d", "1/3", "2/3", 0.234], ["Cu", "1a", 0, 0, 0], ["Pt", "1b", 0, 0, 0.5], ["O", "6i", 0.1536, 0.8464, 0.7543]], "relaxed_in": "r²SCAN", "before_relaxation": {"source": "a calculated one from the Alexandria database", "space_group": "P-3m1", "cell": {"a": 5.764, "c": 5.206}, "sites": [["Ba", "2d", "1/3", "2/3", 0.2315], ["Cu", "1a", 0, 0, 0], ["Pt", "1b", 0, 0, 0.5], ["O", "6i", 0.1538, 0.8462, 0.7547]]}}, "notes_on_the_results": {"notes": ["Through its 12 O, Ba shares faces with 8 Ba, 3 Cu and 3 Pt, and corners with 6 Ba, 3 Cu and 3 Pt. Through its 6 O, Cu shares faces with 6 Ba and 2 Pt, and corners with 6 Ba. Through its 6 O, Pt shares faces with 6 Ba and 2 Cu, and corners with 6 Ba.", "The magnetic order is undecided, since the lowest states are too close to rank with confidence."]}, "run_times": {"relaxation_and_ground_state": ["The learned potential PET-MAD, first guess at the structure, which DFT may not use (10 atoms): 14 s on 4 vCPUs (AMD EPYC).", "Our DFT code, r²SCAN single point, 10 runs (10 atoms): from 8 s (180 k-points, light settings) to 18 s (150 k-points, spin-polarised, light settings) on 4 vCPUs (AMD EPYC), summing to 2.4 min.", "Our DFT code, r²SCAN single point, 8 runs (spin-polarised): from 12 s (20 atoms, 90 k-points, light settings) to 44 s (20 atoms, 500 k-points) on 16 vCPUs (AMD EPYC), summing to 2.6 min.", "Our DFT code, r²SCAN relaxation (10 atoms, 336 k-points, spin-polarised, 6 steps): 12 s on 16 vCPUs (AMD EPYC).", "Our DFT code, r²SCAN single point with band energies (20 atoms, 500 k-points, bands at 241 k-points, spin-polarised): 74 s on 16 vCPUs (AMD EPYC).", "Our DFT code, r²SCAN single point with density of states (20 atoms, 64 k-points, 512-point k-mesh for the density of states, spin-polarised): 44 s on 16 vCPUs (AMD EPYC).", "Our DFT code, r²SCAN+SOC single point with density of states (20 atoms, 64 k-points, 512-point k-mesh for the density of states): 1.9 min on 16 vCPUs (AMD EPYC).", "Together these used 2.0 vCPU-hours."]}}